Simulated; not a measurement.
{"formula": "La3Mo4O16F", "space_group": "P-1", "property": "point defect", "of": {"defect": "interstitial O"}, "method": {"name": "r²SCAN supercell at one k-point, searched from several starting structures in PBEsol, corrected for its size, and set against HSE06's band edges", "program": "VASP 6.6.1, with our DFT code for the band edges and the permittivity, and pydefect 0.10.1 for the correction"}, "notes": ["Charges from +4 to −2 were calculated, in a supercell of 96 atoms whose images lie 9.4 Å apart. There, at one mean-value k-point, away from Γ, VASP relaxed 34 defect structures with PBEsol, and then, with r²SCAN, the best at each charge that the defect held. A relaxation stops, often at its first step in the second functional, once it is predicted to gain under 4 meV more in the first or 8 meV in the second, and that gain is counted. One that runs out of steps may have up to 50 meV left. The size correction (after Kumagai and Oba) uses a static permittivity of 11.8 to 14.1 by axis.", "Each charge's spin was chosen at a k-point that splits degenerate levels, and in PBEsol unless another came close there, so a higher one may be the true one. Only its likeliest places were calculated, so a lower one may have been missed. Only the nearest neighbours are listed, so longer bonds may be left out.", "The remaining notes are on the crystal's structure and ground state.", "In a wide-gap oxide of Ti, V, Nb, Ta, Mo or W, the gap in r²SCAN is typically 0 to 15% below the measured edge of absorption, by our tests."], "caution": "Some of these results are doubtful; see the notes after them.", "structure": {"cell": {"a": 7.255, "b": 7.461, "c": 14.74, "alpha": 102.36, "beta": 101.33, "gamma": 100.24}, "sites": [["La", "2i", 0.1085, 0.1643, 0.2389], ["La", "2i", 0.2162, 0.7206, 0.3774], ["La", "2i", 0.2797, 0.6555, 0.1052], ["Mo", "2i", 0.1603, 0.4255, 0.8309], ["Mo", "2i", 0.2286, 0.2598, 0.4883], ["Mo", "2i", 0.3089, 0.0918, 0.015], ["Mo", "2i", 0.4003, 0.9246, 0.6715], ["O", "2i", 0.0291, 0.7859, 0.2139], ["O", "2i", 0.0697, 0.2275, 0.5616], ["O", "2i", 0.0915, 0.5448, 0.9321], ["O", "2i", 0.1249, 0.543, 0.7412], ["O", "2i", 0.1429, 0.9613, 0.9081], ["O", "2i", 0.164, 0.4168, 0.4186], ["O", "2i", 0.191, 0.9176, 0.7151], ["O", "2i", 0.2086, 0.0572, 0.3921], ["O", "2i", 0.24, 0.3051, 0.0436], ["O", "2i", 0.2631, 0.9957, 0.1141], ["O", "2i", 0.3346, 0.8928, 0.5466], ["O", "2i", 0.3951, 0.388, 0.8611], ["O", "2i", 0.4349, 0.8498, 0.2765], ["O", "2i", 0.4505, 0.8272, 0.0001], ["O", "2i", 0.4635, 0.3375, 0.5595], ["O", "2i", 0.4752, 0.2444, 0.3], ["F", "2i", 0.2317, 0.4854, 0.2309]], "relaxed_in": "r²SCAN", "starting_structure": "a calculated one from the Materials Project"}, "values": {"stable_charges": null, "transition_levels": null, "formation_energy_with_fermi_level_at_valence_band_top_eV": null, "formation_energy_with_fermi_level_in_mid_gap_eV": null}, "ground_state": {"method": "r²SCAN", "program": "our DFT code", "energy_above_hull_meV_per_atom": 8, "magnetic_order": "none"}, "notes_on_the_results": {"notes": ["The band edges are HSE06's, by our DFT code, 5.1 eV apart. Aligned by the mean electrostatic potential, HSE06's valence-band top lies 0.69 eV below r²SCAN's, and its conduction-band bottom 0.40 eV above r²SCAN's, whose gap is 4.00 eV with the supercell's settings. Unless it is said below, a deep level stays put while those edges move, so its depth changes by that edge's shift.", "The defect's levels aren't settled, since at a charge of +4 and −2 a run didn't finish or didn't settle.", "The study goes on without counting those runs of the defect, so none of the numbers below is settled. That leaves no calculated state at a charge of −2, though one there may be stable. It may lie far lower, so any formation energy below may be far too high, and any charge beyond those that were calculated is a guess. As the Fermi level rises through the gap, the defect's charge goes from +2 to 0. (+2/0) lies 1.52 eV above the valence-band top and 3.57 eV below the conduction-band bottom. It takes more than one electron at once, but there the charge +1 lies 0.07 eV higher, so near that a negative U isn't shown.", "At a charge of 0, it has 1 O at 1.47 Å. At a charge of +2, with two unpaired electrons and 97% of the atoms' spin on two O, it has 1 O at 1.20 Å, and one Mo atom has moved 1.7 Å away from it.", "Formation energy, not settled: 2.19 eV with the Fermi level in mid-gap (−0.86 eV at the valence-band top and 2.19 eV at the conduction-band bottom), under the conditions of growth that favour the defect most, with a chemical potential, counted from the element at 0 K, of −1.10 eV for O, in equilibrium with O₂ gas at 1000 K and 1 bar. Under the conditions that favour it least, it costs 1.23 eV more. Where the energy is below zero, the defect would form until it had moved the Fermi level. These energies put the crystal 8 meV per atom above its competing phases of other formulas, which is within the functional's error, so it is taken as level with them, which narrows the chemical potentials' range or fixes them.", "At a charge of +2 the defect can capture an electron from the conduction-band bottom, which frees 3.49 eV. Its luminescence isn't settled, since its levels aren't, so these numbers are only for information. The atoms then rearrange, by 28.3 amu^½ Å in mass-weighted distance, and give 2.46 eV to phonons, so the emission peaks at 1.03 eV. Of that relaxation, 0.23 eV is the correction for the cell's size, mostly for the ions' polarisation beyond it. The motion and its forces are only those within the cell. An atom moves by 1.5 Å or more, so that distance is too long if a like site lies nearer. By the forces that set off that motion, the phonons' mean energy is 55 meV, and so the Huang–Rhys factor is 44. That makes the band 0.87 eV wide at half its height in the cold, and 0.98 eV at 300 K. The two states' parabolas cross 0.11 eV up, which is the classical barrier to capture without light. Any error in HSE06's gap passes into these energies. This capture is at the level (+2/+1), 1.60 eV above the valence-band top and 3.49 eV below the conduction-band bottom. That isn't among the levels above, since the state at a charge of +1 misses being stable by 0.07 eV where it comes nearest. In that state, with one unpaired electron and 91% of the atoms' spin on two O, it has 1 O at 1.33 Å.", "At a charge of +4 and −2 at least one starting structure didn't settle, or rearranged the whole cell, and is left out."], "on_the_method": {"known_error": "This sort of defect wasn't checked systematically, but donors' levels deeper than 0.1 eV were 0.4 eV from measured ones on average, and anion vacancies' 0.6 eV; formation energies were 0.5 eV off for Schottky and Frenkel pairs, nearly all in halides, and a like calculation of neutral oxygen vacancies was 0.8 eV off."}}, "run_times": {"this_property": ["Our DFT code, r²SCAN single point (48 atoms, 18 k-points): 17 s on 16 vCPUs (AMD EPYC).", "Our DFT code, HSE06 single point with band energies (48 atoms, 8 k-points, bands at 5 k-points): 8.1 min on 32 vCPUs (AMD EPYC).", "Our DFT code, r²SCAN single point with band energies (48 atoms, 32 k-points, bands at 4 k-points): 11 s on 16 vCPUs (AMD EPYC).", "Our DFT code, r²SCAN DFPT Γ-point phonons, permittivity and Born charges with their ground state (48 atoms, 18 k-points, further k-points of its own for the field's response): 5.0 min on 16 vCPUs (AMD EPYC).", "pydefect, finite-size charge corrections, 31 runs: 2 to 4 s each on 4 vCPUs (AMD EPYC), summing to 78 s.", "Its runs, timed or not, include those on the perfect crystal, and any on an element, but not those behind its hull of competing phases."]}}